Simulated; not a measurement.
{"formula": "Ca2PdPt4Sb3", "space_group": "P-4m2", "property": "electric field gradients and quadrupole couplings", "method": {"name": "r²SCAN", "program": "our DFT code", "known_error": "In our tests on 74 crystals, 83 quadrupole couplings of various elements lay typically 10% from the measured ones, and within 25% four times in five, though small ones can be far off."}, "notes": ["The gradients are for atoms at rest. Vzz is the tensor's principal value of largest size. A coupling is the size of eQVzz/h, for the isotope's tabulated quadrupole moment Q (Stone, IAEA, INDC(NDS)-0833, 2021). A site's number counts its element's sites in the structure's order. The gradients are calculated with harder PAW data than usual, which can change the gradients at elements other than Pt by about a tenth.", "Spin–orbit coupling is left out, which can move the gradients at and beside Pt and Sb. In our tests it moved some heavy elements' by next to nothing, and Bi's in Bi₂Se₃ by over half."], "caution": "Some of these results are doubtful; see the notes after them.", "structure": {"cell": {"a": 4.4, "c": 11.066}, "sites": [["Ca", "2g", 0, 0.5, 0.2397], ["Pd", "1a", 0, 0, 0], ["Pt", "1c", 0.5, 0.5, 0.5], ["Pt", "1d", 0, 0, 0.5], ["Pt", "2g", 0, 0.5, 0.8615], ["Sb", "1b", 0.5, 0.5, 0], ["Sb", "2g", 0, 0.5, 0.6335]], "relaxed_in": "r²SCAN", "starting_structure": "a calculated one from the Alexandria database"}, "values": {"sites": {"Ca": {"Vzz_1e21_V_per_m2": 0.94, "asymmetry": 0.47, "isotope": "43Ca", "quadrupole_coupling_size_MHz": 0.926, "highest_NQR_line_MHz": 0.194}, "Pd": {"Vzz_1e21_V_per_m2": -0.65, "asymmetry": 0.0, "isotope": "105Pd", "quadrupole_coupling_size_MHz": 10.4, "highest_NQR_line_MHz": 3.13}, "Sb1": {"Vzz_1e21_V_per_m2": -0.17, "asymmetry": 0.0, "isotope": "121Sb", "quadrupole_coupling_size_MHz": 2.21, "highest_NQR_line_MHz": 0.664}, "Sb2": {"Vzz_1e21_V_per_m2": -6.06, "asymmetry": 0.4, "isotope": "121Sb", "quadrupole_coupling_size_MHz": 79.6, "highest_NQR_line_MHz": 23.2}}}, "ground_state": {"method": "r²SCAN", "program": "our DFT code", "energy_above_hull_meV_per_atom": 93, "magnetic_order": "none"}, "notes_on_the_results": {"notes": ["At Pt1, a coarser mesh of k-points changes the gradient by 24%.", "At Pt2, a coarser mesh of k-points changes the gradient by 12%.", "By Löwdin's projections, Pt1's d orbitals hold 9.15 electrons, and dxy + dx²−y² − (dxz + dyz)/2 − dz² is +0.01, with z along the axis of Vzz; Pt2's d orbitals hold 9.15 electrons, and dxy + dx²−y² − (dxz + dyz)/2 − dz² is +0.03, with z along the axis of Vzz; Pt3's d orbitals hold 9.14 electrons, and dxy + dx²−y² − (dxz + dyz)/2 − dz² is −0.11, with z along the axis of Vzz. These counts move charge from anions to cations, so they compare only between sites with like neighbours, and to about 0.03 electron. A positive imbalance makes Vzz more positive, but uneven p orbitals, which aren't counted, often outweigh it.", "The gradient at Pd, Pt1, Pt2 and Pt3 is what is left of large parts that cancel. In our repeats of gradients over 0.3 × 10²¹ V/m² that passed our other checks, our DFT code's and VASP's sizes differed by over a quarter at 3 of 36 sites of Pd and 12 of 55 of Pt.", "At Ca, Pd, Sb1 and Sb2, a coarser mesh of k-points may change the gradient by up to a quarter, or by 0.04 × 10²¹ V/m² where it is small."]}, "run_times": {"this_property": ["Our DFT code, r²SCAN single point with electric field gradients (10 atoms, 1,960 k-points, 800 eV cutoff): 83 s on 16 vCPUs (AMD EPYC).", "Our DFT code, r²SCAN single point with electric field gradients (10 atoms, 800 k-points, 800 eV cutoff): 2.6 min on 4 vCPUs (AMD EPYC).", "Our DFT code, r²SCAN single point (10 atoms, 384 k-points): 60 s on 4 vCPUs (Intel Xeon).", "Together these used 37 vCPU-minutes."]}}